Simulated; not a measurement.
{"formula": "BaSnF4", "space_group": "P4/nmm", "property": "point defect", "of": {"defect": "interstitial Ba"}, "method": {"name": "r²SCAN+rVV10 supercell at one k-point, searched from several starting structures in PBEsol, corrected for its size, and set against HSE06's band edges", "program": "VASP 6.6.1, with our DFT code for the band edges and the permittivity, and pydefect 0.10.1 for the correction", "known_error": "This sort of defect wasn't checked systematically, but donors' levels deeper than 0.1 eV were 0.4 eV from measured ones on average, and anion vacancies' 0.6 eV; formation energies were 0.5 eV off for Schottky and Frenkel pairs, nearly all in halides, and a like calculation of neutral oxygen vacancies was 0.8 eV off."}, "notes": ["Charges from +2 to 0 were calculated, in a supercell of 60 atoms whose images lie 9.6 Å apart. There, at one mean-value k-point, away from Γ, VASP relaxed six defect structures with PBEsol, and then, with r²SCAN+rVV10, the best at each charge that the defect held. A relaxation stops, often at its first step in the second functional, once it is predicted to gain under 4 meV more in the first or 8 meV in the second, and that gain is counted. One that runs out of steps may have up to 50 meV left. The size correction (after Kumagai and Oba) uses a static permittivity of 8 to 34 by axis.", "Only its likeliest places were calculated, so a lower one may have been missed. Only the nearest neighbours are listed, so longer bonds may be left out.", "The remaining notes are on the crystal's structure and ground state.", "The gap of a halide in r²SCAN+rVV10 is typically 25 to 35% too narrow, by our tests."], "caution": "Some of these results are doubtful; see the notes after them.", "values": {"stable_charges": null, "transition_levels": null, "formation_energy_with_fermi_level_at_valence_band_top_eV": null, "formation_energy_with_fermi_level_in_mid_gap_eV": null}, "structure": {"origin_choice": 2, "cell": {"a": 4.307, "c": 10.822}, "sites": [["Ba", "2c", 0.25, 0.25, 0.1367], ["Sn", "2c", 0.25, 0.25, 0.6199], ["F", "2a", 0.75, 0.25, 0], ["F", "2c", 0.25, 0.25, 0.8116], ["F", "4f", 0.75, 0.25, 0.3186]], "relaxed_in": "r²SCAN+rVV10", "starting_structure": "a calculated one from the Materials Project"}, "ground_state": {"method": "r²SCAN+rVV10", "program": "our DFT code", "energy_above_hull_meV_per_atom": 0, "magnetic_order": "none"}, "notes_on_the_results": {"notes": ["The band edges are HSE06's, by our DFT code, 4.4 eV apart. Aligned by the mean electrostatic potential, HSE06's valence-band top lies 0.43 eV below r²SCAN+rVV10's, and its conduction-band bottom 0.19 eV above r²SCAN+rVV10's, whose gap is 3.78 eV with the supercell's settings. These values leave out spin–orbit coupling, which narrows the ground state's gap by 0.02 eV. Unless it is said below, a deep level stays put while those edges move, so its depth changes by that edge's shift.", "The defect's levels aren't settled, since at a charge of 0 the whole cell rearranged. Started from the same rearrangement, the perfect supercell gains nothing that matters in PBEsol, so the rearrangement is the defect's own, and reaches too far for this cell.", "The study goes on without counting those runs of the defect, so none of the numbers below is settled. That leaves no calculated state at a charge of 0, though one there may be stable. It may lie far lower, so any formation energy below may be far too high, and any charge beyond those that were calculated is a guess. As the Fermi level rises through the gap, the defect's charge goes from +2 to +1, then 0. (+2/+1) lies 3.06 eV above the valence-band top and 1.35 eV below the conduction-band bottom: its electron traps itself on a pair of Sn that were 3.61 Å apart. That comes from the closed shell's own orbital, counted from the band edge, which avoids the self-interaction that spreads such a carrier. This level moves with that edge, so HSE06's shift is no part of its depth. (+1/0) isn't settled: at a charge of 0, a state that holds its electron may be missing. It isn't known whether the defect can turn negative.", "At a charge of +2, it has 8 F at 2.62 to 2.76 Å and 1 Ba at 3.13 Å, and one Ba atom has moved 1.0 Å away from it. At a charge of +1 the defect has the trapped electron. It is shared by two Sn, which close from 3.61 to 3.15 Å and hold 47% and 20% of its orbital.", "Formation energy, not settled: 4.29 eV with the Fermi level in mid-gap (−0.12 eV at the valence-band top and 7.32 eV or less at the conduction-band bottom), under the conditions of growth that favour the defect most, with a chemical potential, counted from the element at 0 K, of −5.00 eV for Ba, in equilibrium with elemental Sn and solid BaF₂ from the Materials Project. Under the conditions that favour it least, it costs 0.95 eV more. Where the energy is below zero, the defect would form until it had moved the Fermi level.", "At a charge of +1 the defect can capture a hole from the valence-band top, which frees 3.06 eV. Its luminescence isn't settled, since its levels aren't, so these numbers are only for information. The atoms then move, by 10.4 amu^½ Å in mass-weighted distance, and give 1.64 eV to phonons, so the emission peaks at 1.41 eV. Of that relaxation, 0.52 eV is the correction for the cell's size, mostly for the ions' polarisation beyond it. The motion and its forces are only those within the cell. By the forces that set off that motion, the phonons' mean energy is 27 meV, and so the Huang–Rhys factor is 60. That makes the band 0.50 eV wide at half its height in the cold, and 0.72 eV at 300 K. The two states' parabolas cross 0.30 eV up, which is the classical barrier to capture without light. Any error in HSE06's gap passes into these energies.", "At a charge of +2 and 0 at least one starting structure didn't settle, or rearranged the whole cell, and is left out.", "These further numbers aren't settled. A state at a charge of 0 isn't counted, since the whole cell rearranged. If it is counted, then by r²SCAN+rVV10's own states, at +2, +1 and 0, without the trapped one, the metastable (+1/0) lies 1.06 eV above the valence-band top, and (+2/0) lies 2.02 eV below the conduction-band bottom."]}, "run_times": {"this_property": ["Our DFT code, r²SCAN single point, 2 runs (12 atoms): 11 s (64 k-points) and 20 s (196 k-points) on 4 vCPUs (AMD EPYC).", "Our DFT code, r²SCAN single point with band energies, 5 runs (12 atoms): from 8 s (64 k-points, bands at 4 k-points) to 13 s (64 k-points, bands at 42 k-points) on 4 vCPUs (AMD EPYC), summing to 50 s.", "Our DFT code, HSE06 single point with band energies (12 atoms, 36 k-points, bands at 3 k-points): 40 s on 16 vCPUs (AMD EPYC).", "Our DFT code, r²SCAN DFPT Γ-point phonons, permittivity and Born charges with their ground state (12 atoms, 64 k-points, further k-points of its own for the field's response): 21 s on 16 vCPUs (AMD EPYC).", "pydefect, finite-size charge corrections, 13 runs: 2 to 10 s each on 4 vCPUs (AMD EPYC), summing to 52 s.", "Its runs, timed or not, include those on the perfect crystal, and any on an element, but not those behind its hull of competing phases."]}}